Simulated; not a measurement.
{"what": "The passage of one Ga atom through hexagonal bilayer SiO₂ with no defect.", "series": ["Metals through hexagonal bilayer SiO₂ with no defect (the metal changes)", "Ga through openings in hexagonal bilayer SiO₂ (the opening changes)", "Ga through sheets with no defect (the sheet changes)"], "method": "Plane-wave PAW DFT in our DFT code, with a smooth cutoff about 540 eV, Gaussian smearing of 0.01 eV, a dipole correction and a search for lower electronic states at each minimum and top. Structures, and every value that names no other method, are from r²SCAN+rVV10 on Γ alone, at its own lattice constant. The values of HSE06+rVV10, rev-vdW-DF2, RPBE are single points at those structures, and not their own minima or saddles. HSE06's rVV10 has our DFT code's own fitted damping. RPBE has no dispersion. The periodic cell is neutral, with one guest, and the sheet free-standing, with no substrate, metal film or field. Energies are static, with no zero-point or thermal terms, and with collinear spin and no spin–orbit coupling.", "search": "The learned potential PET-MAD-S 1.6 proposed the structures: it dropped the atom on up to ten spots of each face (or of one, where they're alike) and put it at 16 random places in the sheet, all within 3.2 Å of the cell's middle, and relaxed 2 ways through, of which 1 had its minima relaxed in DFT. The minima and tops given here were then relaxed in r²SCAN+rVV10, with every atom free and the cell fixed, the tops by a climbing elastic band. The atom was also dropped on any of the usual sites that those lacked in r²SCAN+rVV10 itself. The path is the lowest over all those hops, which may be joined through copies by symmetry. Hops that looked far lower than the highest weren't climbed. No path was tried on which the atom stays behind in place of one of the sheet's, so a lower route may exist.", "lab_check": "The barriers are unchecked, as we found no measured one for a metal's passage through a known opening. Against related measurements, mostly on supported sheets or bulk crystals, r²SCAN+rVV10 missed two of our marks. Taking a top under the free atom's energy plus 0.3 eV as passable, it gave 4 of 5 reported outcomes (3 of them inferred with DFT's help), but not the only one that was blocked, Au at bilayer silica. For K on graphene it gave a binding 46% (0.46 eV) stronger, and a height just over 7% lower, than those on graphite, against marks of 25% and 7%. It met our marks on 6 bond lengths in graphene's holes (1.2% off on average; 4 are EXAFS fits of N-doped carbon powders) and on adatoms' sites and magnetism (5 of 6 right, but not Co's site).", "known_errors": "The search can miss a lower path or minimum. A second one, with other random starts and twice the effort, moved 5 of 58 random cases' barriers by over 0.1 eV: one down by 0.4 eV (53%), and four up by 8 to 14%. Another learned potential led DFT to a barrier over 0.1 eV lower in 2 of 27 (by 4 to 5%), and to such a deeper minimum in 1 of 28 (by 7% of its binding). Cells about twice as large moved 10 barriers by 0.05 eV on average (1.5% of their mean, but 45% of the smallest), and their binding energies by up to 7%, though the cases that depend most on the k-mesh weren't among them. In 4 cases VASP, on the same structures, differed by up to 0.02 eV in the barrier (at most 8%) and up to 0.13 eV in the binding energy (29% of that one).", "definitions": "A minimum counts if the guest has pulled none of the sheet's atoms from its place, or else only where no other was found. A landing is the lowest such one that an atom dropped from that side relaxed into, which can lie within the sheet, or at which the proposed paths stopped at over 2.6 Å from the middle on that side, if the way from there has the same top. A barrier is the path's top over that landing, so it leaves out the energy to get away again afterwards. The binding energy is the free atom's and the empty sheet's, less that of the deepest minimum that counts, which needn't lie on the path. A height is over the sheet's middle plane, as that lies about the atom. The solid metal is α-Ga.", "empty_sheet": {"cell": "Si28O56", "unstrained_lattice_constant_A": 5.262, "faces_are_alike": true, "widest_straight_channel_radius_to_the_nuclei_A": 2.62, "cell_moment_muB": {"r²SCAN+rVV10": 0.0, "HSE06+rVV10": 0.0, "rev-vdW-DF2": 0.0, "RPBE": 0.0}, "highest_filled_and_lowest_empty_level_from_the_upper_vacuum_eV": {"r²SCAN+rVV10": [-8.43, -2.34], "HSE06+rVV10": [-9.31, -2.25]}}, "free_atom_moment_muB": {"r²SCAN+rVV10": 1.0, "HSE06+rVV10": 1.0, "rev-vdW-DF2": 1.0, "RPBE": 1.0}, "energies": {"barrier_from_above_eV": {"r²SCAN+rVV10": 0.75, "HSE06+rVV10": 0.81, "rev-vdW-DF2": 0.91, "RPBE": 1.19}, "binding_energy_eV": {"r²SCAN+rVV10": 0.23, "HSE06+rVV10": 0.18, "rev-vdW-DF2": 0.2, "RPBE": -0.45}, "top_over_the_free_atom_eV": {"r²SCAN+rVV10": 0.52, "HSE06+rVV10": 0.62, "rev-vdW-DF2": 0.71, "RPBE": 1.64}, "deepest_minimum_over_the_solid_metal_eV": {"r²SCAN+rVV10": 2.8}, "top_over_the_solid_metal_eV": {"r²SCAN+rVV10": 3.55}}, "agreement": {"barrier_from_above": "The 4 functionals span 0.44 eV (59% of r²SCAN+rVV10's value), and agree on the sign.", "binding_energy": "The 4 functionals span 0.68 eV (296% of r²SCAN+rVV10's value), and differ in sign.", "top_over_the_free_atom": "The 4 functionals span 1.12 eV (215% of r²SCAN+rVV10's value), and agree on the sign."}, "rates": {"about": "log₁₀ of the passages a second of an atom at the upper landing, by Arrhenius's law with an assumed, and not calculated, attempt frequency of 10¹³ per second. It leaves out getting away on the far side, and the atom's leaving by easier ways.", "at_100_C": {"r²SCAN+rVV10": 2.9, "HSE06+rVV10": 2.1, "rev-vdW-DF2": 0.7, "RPBE": -3.1, "spread_in_decades": 5.9}, "at_400_C": {"r²SCAN+rVV10": 7.4, "HSE06+rVV10": 6.9, "rev-vdW-DF2": 6.2, "RPBE": 4.1, "spread_in_decades": 3.3}}, "landing_from_above": {"height_A": 3.3, "nearest_neighbours_A": {"O": [2.89, 2.89, 2.89, 2.9, 2.9, 2.9], "Si": [3.48, 3.48, 3.48, 3.48, 3.48, 3.48]}, "guest_hirshfeld_moment_muB": 0.62, "guest_bader_charge_e": 0.17, "largest_move_of_a_sheet_atom_A": 0.05, "cell_moment_muB": {"r²SCAN+rVV10": 1.0, "HSE06+rVV10": 1.0, "rev-vdW-DF2": 1.0, "RPBE": 1.0}, "highest_filled_and_lowest_empty_level_from_the_upper_vacuum_eV": {"r²SCAN+rVV10": [-3.27, -2.44], "HSE06+rVV10": [-3.42, -2.34]}}, "top_of_the_path": {"height_A": 1.29, "nearest_neighbours_A": {"O": [2.79, 2.79, 2.79, 2.79, 2.79, 2.79], "Si": [3.1, 3.1, 3.1, 3.1, 3.1, 3.1]}, "guest_hirshfeld_moment_muB": 0.62, "guest_bader_charge_e": 0.1, "largest_move_of_a_sheet_atom_A": 0.08, "cell_moment_muB": {"r²SCAN+rVV10": 1.0, "HSE06+rVV10": 1.0, "rev-vdW-DF2": 1.0, "RPBE": 1.0}, "highest_filled_and_lowest_empty_level_from_the_upper_vacuum_eV": {"r²SCAN+rVV10": [-3.16, -2.2], "HSE06+rVV10": [-3.41, -2.11]}, "energy_of_bending_the_sheet_alone_eV": 0.13}, "path": {"about": "From above to below, in r²SCAN+rVV10. Energies count from the landing from above, and the images' include the smearing's entropy.", "steps": [{"minimum_eV": 0.0, "height_A": 3.3, "nearest_neighbours_A": {"O": [2.89, 2.89, 2.89, 2.9, 2.9, 2.9], "Si": [3.48, 3.48, 3.48, 3.48, 3.48, 3.48]}}, {"hop": "climbed", "top_eV": 0.75, "images_height_A": [3.3, 2.32, 1.29, 0.4, -0.19, -1.05, -1.68, -2.53, -3.3], "images_eV": [0.0, 0.33, 0.75, 0.27, 0.14, 0.71, 0.67, 0.21, 0.0], "images_cell_moment_muB": [1.0, 1.0, 1.0, 1.0, 1.0, 1.0, 1.0, 1.0, 1.0], "its_dips_relaxed": [{"minimum_eV": 0.1, "height_A": -0.0, "nearest_neighbours_A": {"O": [2.99, 2.99, 2.99, 2.99, 2.99, 3.0], "Si": [3.44, 3.44, 3.44, 3.44, 3.44, 3.44]}}]}, {"minimum_eV": 0.0, "height_A": -3.3, "nearest_neighbours_A": {"O": [2.89, 2.89, 2.89, 2.9, 2.9, 2.9], "Si": [3.48, 3.48, 3.48, 3.48, 3.48, 3.48]}}]}, "structures": {"about": "Cartesian positions in Å, from r²SCAN+rVV10, of the guest and of 24 of the sheet's atoms about its way.", "cell": [[13.155, 4.557, 0.0], [-10.524, 9.114, 0.0], [0.0, 0.0, 18.0]], "empty": ["Si 0.00 3.04 1.61", "O 0.00 3.04 0.00", "Si 0.00 3.04 -1.61", "Si 2.63 1.52 1.61", "O 2.63 1.52 0.00", "Si 2.63 1.52 -1.61", "O 1.32 2.29 2.15", "O 1.31 2.26 -2.15", "O 2.62 0.00 2.15", "O 2.65 0.00 -2.15", "O -1.31 2.27 2.15", "O -1.32 2.29 -2.15", "Si -2.63 -1.52 1.61", "Si -2.63 -1.52 -1.61", "Si 0.00 -3.04 1.61", "O 0.00 -3.04 0.00", "Si 0.00 -3.04 -1.61", "O -1.31 -2.27 2.15", "O -1.32 -2.29 -2.15", "Si -2.63 1.52 -1.61", "O -2.64 0.00 2.15", "O -2.62 0.00 -2.15", "O 1.32 -2.29 2.15", "O 1.31 -2.26 -2.15"], "landing_from_above": ["Ga 0.00 0.00 3.30", "Si 0.00 3.04 1.61", "O 0.00 3.04 0.00", "Si 0.00 3.04 -1.61", "Si 2.63 1.52 1.61", "O 2.63 1.52 0.00", "Si 2.63 1.52 -1.61", "O 1.33 2.31 2.17", "O 1.33 2.30 -2.15", "O 2.65 0.00 2.17", "O 2.60 0.00 -2.15", "O -1.33 2.30 2.17", "O -1.30 2.26 -2.15", "Si -2.63 -1.52 1.61", "Si -2.63 -1.52 -1.61", "Si 0.00 -3.04 1.61", "O 0.00 -3.04 0.00", "Si 0.00 -3.04 -1.61", "O -1.33 -2.30 2.17", "O -1.30 -2.26 -2.15", "Si -2.63 1.52 -1.61", "O -2.66 0.00 2.17", "O -2.66 0.00 -2.15", "O 1.33 -2.31 2.17", "O 1.33 -2.30 -2.15"], "top_of_the_path": ["Ga 0.00 0.00 1.28", "Si -0.01 3.08 1.60", "O -0.01 3.11 0.00", "Si 0.00 3.04 -1.61", "Si 2.66 1.55 1.60", "O 2.69 1.56 0.00", "Si 2.63 1.52 -1.61", "O 1.33 2.31 2.12", "O 1.32 2.29 -2.14", "O 2.66 0.01 2.12", "O 2.64 0.00 -2.14", "O -1.34 2.30 2.12", "O -1.32 2.29 -2.14", "Si -2.66 -1.55 1.60", "Si -2.63 -1.52 -1.61", "Si 0.01 -3.08 1.60", "O 0.01 -3.11 0.00", "Si 0.00 -3.04 -1.61", "O -1.33 -2.31 2.12", "O -1.32 -2.29 -2.14", "Si -2.64 1.52 -1.61", "O -2.66 -0.01 2.12", "O -2.64 0.00 -2.14", "O 1.34 -2.30 2.12", "O 1.33 -2.29 -2.14"]}, "run_times": ["relaxation with r²SCAN+rVV10 in our DFT code (12 atoms): 12 s on 8 vCPUs (AMD EPYC).", "starting structures, relaxed by the learned potential PET-MAD-S 1.6 (84 atoms): 62 s on 4 vCPUs (AMD EPYC).", "r²SCAN+rVV10 relaxations in our DFT code, with searches for lower electronic states, 7 runs (84 to 85 atoms): 29 to 217 s each on 16 vCPUs (AMD EPYC).", "a search for resting places and paths, by the learned potential PET-MAD-S 1.6 (85 atoms): 157 s on 8 vCPUs (AMD EPYC).", "r²SCAN+rVV10 climbing elastic band in our DFT code, with a search for lower electronic states at its top (85 atoms): 449 s on 16 vCPUs (AMD EPYC).", "single points in our DFT code, with searches for lower electronic states, by r²SCAN+rVV10, rev-vdW-DF2, RPBE, 4 runs (1 to 85 atoms): 60 to 339 s each on 16 vCPUs (AMD EPYC).", "HSE06+rVV10 single point in our DFT code, started from r²SCAN+rVV10's, with searches for lower electronic states, 4 runs (1 to 85 atoms): 16 to 23 s each on one H200.", "single points in our DFT code, with searches for lower electronic states, by r²SCAN+rVV10 (84 atoms): 24 s on 16 vCPUs (AMD EPYC).", "r²SCAN+rVV10 relaxation of the solid metal in our DFT code (4 atoms): 34 s on 8 vCPUs (AMD EPYC)."]}